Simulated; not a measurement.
{"material": "amorphous SiO₂/largely crystalline HfO₂ with an oxide layer of 50% Ta and 50% Y", "family": "dipole layers between amorphous silica and largely crystalline hafnia", "design": {"dopant": "Y", "codopant": "Ta", "share": 50}, "added_cations_1e14_per_cm2": {"Ta": 3.63, "Y": 3.63}, "method": "Learned potentials made this structure. NEP89 quenched the two films, and PET-MAD relaxed them, and then, with every mass set to 25 u, melted the middle of the stack at 5000 K, held it at 3200 K for 4.5 ps, cooled it to 1400 K in 9 ps and then to 100 K, and relaxed it. r²SCAN at 500 eV (PAW, Γ point, dipole correction) then relaxed it for up to 12 steps, towards 0.12 eV/Å. Atoms tagged 0 stayed where the potentials put them, and those tagged 2 moved as one body. The undoped stacks' and crystalline oxides' values were calculated beforehand in the DFT code, with the same PAW files. A threshold shift is the vacuum step of a blank, which is the same stack with a layer of HfO₂, less this stack's.", "check_against_measurements": "This method missed its check: for six elements, differences between mean shifts were 0.32 V off, where 0.25 was allowed and predicting no change gives 0.44. That supports a large change's direction, and not its size. The other quantities are unchecked. Measured with Y alone, in other stacks: −0.14 V for 0.1 nm of its oxide, and −0.22 V for 0.7 nm (Zheng et al., IEEE Transactions on Electron Devices, 2022).", "limits": "There is no silicon channel, gate metal or fixed charge, and the layer was put at the interface by hand. The potentials have no explicit long-range electrostatics. PET-MAD's energies favour large dipoles more than r²SCAN's do, so it probably exaggerates differences between layers. The slab's free faces can set its gap. The melt's height is fixed by an assumed volume for each oxide, which the added thickness mostly repeats.", "note": "This is one small glass. Its step scatters from glass to glass by 0.6 to 1.2 V, depending on the layer, so only the mean of many is a prediction. A state's shares are as the DFT code divides it among the atoms, and another division would give other shares.", "zero_of_the_shifts": "The blank only adds HfO₂ to HfO₂, which should shift nothing, yet its vacuum step lies 0.26 ± 0.05 V from that of the stack with no layer, for an unknown cause. So the zero of these shifts is unsure by about that much, and those from the blank were mostly more negative than the measured ones. This layer's mean shift is negative from the blank and positive from the stack with no layer, so the calculation doesn't show which way it moves a threshold.", "threshold_shift_of_all_cells_V": {"mean": -0.255, "standard_error": 0.076, "cells": 125, "mean_from_the_stack_with_no_layer": 0.014}, "r2SCAN": {"vacuum_step_hafnia_less_silica_eV": -0.585, "slab_gap_eV": 4.153, "highest_filled_state_shares": {"O": 0.95, "Si": 0.0, "Hf": 0.05, "Ta": 0.0, "Y": 0.0}, "lowest_empty_state_shares": {"O": 0.34, "Si": 0.01, "Hf": 0.18, "Ta": 0.45, "Y": 0.02}, "threshold_shift_V": -1.033, "largest_force_left_eV_per_angstrom": 0.096, "dopants": {"Ta": {"effective_coordination_number": 5.17, "oxygen_bond_angstrom": 1.94, "share_of_its_oxygens_on_Si": 0.1, "share_of_its_oxygens_on_Hf": 0.76}, "Y": {"effective_coordination_number": 5.76, "oxygen_bond_angstrom": 2.29, "share_of_its_oxygens_on_Si": 0.27, "share_of_its_oxygens_on_Hf": 0.59}}, "Si_O_Si_bridges": 44, "oxygens_on_one_Si": 8, "O_O_bonds": 0}, "structure_from_the_learned_potentials": {"cell_angstrom": [10.5, 10.5, 30.0], "elements": "O O O O O O Si Si O Si Si O Si Si O O O Si O O O O O Si O Si O O O O O O Si O O Si Si Si O Si O O O O Si O O O Si O O Si Si Si O Si O O O Si O Si O O O Si O O O Si O O O Hf O Hf O O Hf O O O O O Hf Hf O O O O O O Hf O Hf O O O O Hf O O O O O O Hf Hf Hf Hf O O Hf O O O Hf Hf O O O Hf O O O Hf Hf Hf O Hf O O O Hf Hf O O Hf O O O O O Hf O O Ta Ta O O O O O O O O O O Y Ta O O O Ta Y O Y Y", "tags": "010010110101110000001111100001100101110110010101000011100010001111111111211221122212122212112112111122211112121122222122212122222121121112112111111111111111111111111111", "positions_angstrom": [[6.141, 8.973, 7.586], [10.15, 5.321, 15.369], [9.391, 1.949, 9.345], [10.166, 5.298, 6.54], [0.929, 7.745, 10.175], [6.963, 2.756, 8.698], [8.355, 3.2, 9.467], [0.656, 8.752, 13.857], [1.742, 6.793, 5.767], [4.864, 9.091, 10.717], [8.683, 5.002, 7.146], [8.892, 0.36, 11.408], [7.338, 1.768, 14.841], [3.778, 8.472, 13.534], [5.403, 3.307, 6.74], [3.148, 7.397, 7.944], [1.824, 9.548, 8.269], [3.17, 6.574, 6.54], [3.683, 3.306, 8.718], [4.172, 9.455, 9.335], [0.005, 10.145, 13.39], [8.375, 1.131, 13.799], [1.978, 6.057, 11.89], [3.593, 2.757, 10.195], [5.72, 7.785, 10.291], [0.199, 6.823, 6.29], [8.494, 9.266, 6.862], [4.538, 7.1, 5.811], [6.724, 8.22, 5.29], [3.406, 1.148, 10.362], [4.526, 5.671, 11.066], [7.877, 6.436, 6.924], [0.592, 8.653, 8.856], [2.504, 3.374, 11.251], [10.077, 9.801, 9.339], [9.037, 0.411, 9.824], [0.592, 6.801, 11.441], [2.858, 3.006, 12.841], [7.638, 0.006, 9.1], [8.329, 5.247, 11.376], [2.244, 8.763, 13.971], [3.407, 5.007, 6.791], [8.854, 4.558, 8.719], [3.814, 4.381, 13.138], [5.357, 8.448, 6.229], [8.157, 2.956, 15.652], [4.016, 9.436, 6.571], [6.144, 2.538, 14.124], [8.147, 7.855, 6.08], [7.968, 3.675, 6.46], [6.979, 1.038, 6.752], [7.304, 10.127, 7.573], [4.59, 1.221, 11.54], [5.677, 6.175, 10.02], [8.107, 9.027, 13.225], [4.506, 4.257, 7.707], [0.11, 7.644, 7.692], [5.345, 5.358, 8.62], [9.838, 5.826, 11.138], [3.329, 9.028, 8.019], [9.567, 7.525, 5.312], [6.842, 2.643, 7.088], [8.291, 3.642, 11.034], [10.474, 8.14, 15.206], [5.573, 10.449, 11.358], [8.921, 10.374, 12.953], [3.821, 8.791, 11.926], [1.708, 3.111, 13.905], [7.195, 5.826, 10.376], [3.503, 5.788, 12.317], [0.117, 7.625, 12.766], [3.744, 1.612, 12.9], [10.362, 3.592, 24.708], [2.384, 9.151, 19.208], [1.248, 0.323, 18.952], [10.36, 10.282, 23.182], [5.11, 9.164, 22.895], [5.156, 5.626, 18.641], [4.907, 6.453, 20.549], [5.11, 6.442, 22.696], [5.111, 3.913, 22.886], [6.858, 3.593, 24.705], [3.245, 10.3, 20.93], [8.61, 9.168, 22.89], [5.565, 10.227, 19.91], [6.86, 5.031, 23.176], [10.363, 6.398, 24.648], [10.358, 1.149, 24.659], [6.318, 5.028, 20.933], [1.609, 9.163, 22.891], [10.491, 5.127, 21.049], [6.423, 1.708, 20.158], [1.609, 7.69, 24.279], [5.365, 2.81, 17.964], [1.682, 1.36, 20.612], [8.611, 3.918, 22.894], [6.474, 9.933, 18.107], [7.77, 8.51, 16.232], [8.342, 3.46, 20.1], [5.076, 9.875, 16.487], [5.118, 1.192, 22.698], [8.61, 6.445, 22.693], [3.357, 8.838, 24.71], [7.435, 10.057, 20.905], [3.186, 7.375, 19.736], [10.042, 3.692, 17.534], [6.432, 3.678, 19.443], [1.61, 2.444, 24.284], [9.151, 8.598, 20.531], [5.11, 7.692, 24.282], [3.294, 5.24, 21.083], [6.892, 0.59, 15.92], [10.362, 5.029, 23.176], [3.361, 6.396, 24.652], [1.615, 6.44, 22.694], [10.358, 8.84, 24.707], [3.36, 10.277, 23.181], [0.038, 1.683, 17.929], [6.859, 6.399, 24.651], [6.86, 8.841, 24.708], [8.611, 1.197, 22.699], [9.454, 5.076, 19.312], [1.612, 3.91, 22.89], [4.918, 5.205, 15.661], [3.361, 3.59, 24.707], [3.361, 5.028, 23.177], [8.609, 7.695, 24.278], [5.112, 2.445, 24.28], [3.363, 1.148, 24.651], [8.544, 1.465, 20.547], [1.606, 1.19, 22.701], [4.058, 10.005, 18.437], [0.068, 2.339, 19.959], [6.86, 10.283, 23.183], [0.582, 7.035, 16.888], [0.64, 8.116, 20.393], [2.277, 6.189, 16.184], [8.611, 2.444, 24.285], [5.829, 8.165, 20.02], [10.129, 10.478, 21.082], [6.865, 1.15, 24.659], [3.085, 2.274, 19.557], [8.62, 1.067, 18.564], [1.594, 6.29, 20.547], [1.7, 2.144, 16.922], [4.881, 7.736, 16.965], [8.643, 4.645, 16.374], [3.587, 2.334, 17.717], [7.589, 4.737, 18.079], [4.063, 1.04, 16.378], [3.17, 4.146, 17.304], [4.74, 9.198, 14.574], [9.188, 6.388, 17.434], [8.882, 8.953, 18.596], [5.08, 2.716, 10.996], [9.826, 0.406, 16.469], [4.063, 6.837, 13.439], [7.383, 5.704, 15.438], [6.036, 4.605, 13.926], [8.285, 10.127, 17.143], [1.567, 8.522, 17.561], [0.854, 5.85, 18.691], [8.484, 6.765, 19.925], [4.074, 5.994, 16.992], [1.434, 4.009, 15.817], [7.827, 5.58, 12.875], [8.526, 7.304, 14.355], [7.134, 7.27, 18.087]]}, "structure_after_r2SCAN": {"cell_angstrom": [10.5, 10.5, 30.0], "elements": "O O O O O O Si Si O Si Si O Si Si O O O Si O O O O O Si O Si O O O O O O Si O O Si Si Si O Si O O O O Si O O O Si O O Si Si Si O Si O O O Si O Si O O O Si O O O Si O O O Hf O Hf O O Hf O O O O O Hf Hf O O O O O O Hf O Hf O O O O Hf O O O O O O Hf Hf Hf Hf O O Hf O O O Hf Hf O O O Hf O O O Hf Hf Hf O Hf O O O Hf Hf O O Hf O O O O O Hf O O Ta Ta O O O O O O O O O O Y Ta O O O Ta Y O Y Y", "tags": "010010110101110000001111100001100101110110010101000011100010001111111111211221122212122212112112111122211112121122222122212122222121121112112111111111111111111111111111", "positions_angstrom": [[6.141, 8.973, 7.586], [9.991, 5.069, 15.355], [9.391, 1.949, 9.345], [10.166, 5.298, 6.54], [0.896, 7.714, 10.152], [6.963, 2.756, 8.698], [8.354, 3.192, 9.457], [0.577, 8.568, 13.885], [1.742, 6.793, 5.767], [4.758, 9.033, 10.754], [8.683, 5.002, 7.146], [8.894, 0.308, 11.414], [7.158, 1.5, 14.77], [3.662, 8.333, 13.51], [5.403, 3.307, 6.74], [3.148, 7.397, 7.944], [1.824, 9.548, 8.269], [3.17, 6.574, 6.54], [3.683, 3.306, 8.718], [4.172, 9.455, 9.335], [-0.048, 9.969, 13.402], [8.289, 0.884, 13.82], [1.977, 5.931, 11.707], [3.578, 2.699, 10.174], [5.596, 7.716, 10.344], [0.199, 6.823, 6.29], [8.494, 9.266, 6.862], [4.538, 7.1, 5.811], [6.724, 8.22, 5.29], [3.408, 1.091, 10.308], [4.588, 5.497, 11.116], [7.877, 6.436, 6.924], [0.592, 8.653, 8.856], [2.419, 3.274, 11.173], [10.077, 9.801, 9.339], [9.037, 0.406, 9.834], [0.582, 6.712, 11.38], [2.689, 2.889, 12.776], [7.638, 0.006, 9.1], [8.291, 5.214, 11.353], [2.165, 8.604, 14.062], [3.407, 5.007, 6.791], [8.854, 4.558, 8.719], [3.665, 4.235, 13.112], [5.357, 8.448, 6.229], [7.897, 2.749, 15.561], [4.016, 9.436, 6.571], [6.001, 2.222, 13.94], [8.147, 7.855, 6.08], [7.968, 3.675, 6.46], [6.979, 1.038, 6.752], [7.304, 10.127, 7.573], [4.519, 1.153, 11.565], [5.664, 6.12, 10.051], [8.092, 8.823, 13.097], [4.506, 4.257, 7.707], [0.11, 7.644, 7.692], [5.345, 5.358, 8.62], [9.809, 5.753, 11.1], [3.329, 9.028, 8.019], [9.567, 7.525, 5.312], [6.842, 2.643, 7.088], [8.222, 3.613, 11.014], [10.33, 7.902, 15.176], [5.483, 10.362, 11.429], [8.888, 10.196, 12.92], [3.66, 8.719, 11.911], [1.495, 2.97, 13.788], [7.215, 5.864, 10.332], [3.451, 5.643, 12.271], [0.153, 7.466, 12.741], [3.571, 1.5, 12.86], [10.135, 3.258, 24.644], [2.166, 8.84, 19.163], [1.022, 0.003, 18.905], [10.133, 9.949, 23.118], [4.883, 8.83, 22.831], [4.94, 5.311, 18.57], [4.688, 6.132, 20.488], [4.882, 6.108, 22.632], [4.884, 3.579, 22.822], [6.631, 3.259, 24.641], [3.019, 9.981, 20.871], [8.383, 8.834, 22.826], [5.343, 9.92, 19.863], [6.633, 4.697, 23.112], [10.136, 6.065, 24.584], [10.131, 0.815, 24.595], [6.097, 4.704, 20.866], [1.382, 8.829, 22.827], [10.278, 4.805, 20.986], [6.223, 1.409, 20.124], [1.382, 7.356, 24.216], [5.165, 2.454, 17.921], [1.469, 1.052, 20.558], [8.384, 3.584, 22.83], [6.251, 9.689, 18.061], [7.532, 8.245, 16.182], [8.133, 3.149, 20.021], [4.885, 9.587, 16.456], [4.891, 0.858, 22.634], [8.383, 6.111, 22.629], [3.13, 8.505, 24.646], [7.203, 9.734, 20.849], [2.973, 7.069, 19.699], [9.819, 3.376, 17.473], [6.228, 3.363, 19.378], [1.383, 2.11, 24.22], [8.929, 8.277, 20.478], [4.882, 7.358, 24.218], [3.079, 4.92, 21.018], [6.712, 0.347, 15.869], [10.135, 4.695, 23.112], [3.134, 6.062, 24.588], [1.388, 6.106, 22.63], [10.131, 8.506, 24.643], [3.133, 9.943, 23.118], [-0.16, 1.372, 17.883], [6.632, 6.065, 24.587], [6.633, 8.507, 24.644], [8.384, 0.863, 22.635], [9.255, 4.756, 19.256], [1.385, 3.576, 22.826], [4.793, 4.902, 15.57], [3.134, 3.256, 24.643], [3.134, 4.695, 23.113], [8.382, 7.361, 24.214], [4.885, 2.111, 24.217], [3.136, 0.814, 24.587], [8.326, 1.157, 20.503], [1.379, 0.856, 22.637], [3.832, 9.72, 18.377], [-0.144, 2.024, 19.916], [6.633, 9.949, 23.119], [0.412, 6.717, 16.84], [0.418, 7.791, 20.319], [2.105, 5.873, 16.13], [8.384, 2.111, 24.221], [5.604, 7.847, 19.931], [9.9, 10.147, 21.018], [6.638, 0.816, 24.595], [2.852, 1.964, 19.482], [8.419, 0.759, 18.524], [1.383, 5.968, 20.486], [1.485, 1.83, 16.858], [4.682, 7.433, 16.882], [8.45, 4.401, 16.324], [3.388, 1.993, 17.643], [7.38, 4.466, 18.014], [3.854, 0.73, 16.279], [3.023, 3.798, 17.163], [4.7, 9.008, 14.501], [8.999, 6.118, 17.385], [8.623, 8.646, 18.555], [5.032, 2.652, 11.043], [9.622, 0.104, 16.425], [3.944, 6.707, 13.392], [7.23, 5.474, 15.36], [5.958, 4.324, 13.845], [8.069, 9.858, 17.106], [1.396, 8.206, 17.499], [0.666, 5.513, 18.62], [8.278, 6.44, 19.87], [3.908, 5.673, 16.896], [1.235, 3.701, 15.767], [7.728, 5.468, 12.838], [8.36, 7.132, 14.337], [6.937, 6.964, 18.042]]}, "run_times": ["melt and quench of 2 cells with the learned potential PET-MAD, 64 runs (168 atoms): 2,266 to 6,217 s each on 4 vCPUs (AMD EPYC, Intel Xeon).", "r²SCAN relaxation, 128 runs (168 atoms): 132 to 744 s each on 16 vCPUs (AMD EPYC, Intel Xeon).", "HSE06 single point, 4 runs (168 atoms): 416 to 631 s each on 16 vCPUs (AMD EPYC)."]}